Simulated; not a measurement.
{"formula": "RbMn5S8", "space_group": "P1", "property": "magnetic ground state among collinear orders", "method": {"name": "r²SCAN", "program": "dft", "known_error": "On insulators without a U in our tests, it told rightly whether a magnet has a net moment or is an antiferromagnet in 124 of 135, missed measured ordered moments by 0.4 μB on average, and gave an order to 9 of 22 that really have none. Its competing phases and elements may have used any of our builds. Put on one zero, their energies agreed within 0.13 meV per atom in nine of ten, but about one magnetic run in fifty ended in another state."}, "notes": ["The moments are spins alone, and a site's is that within a sphere whose radius is about 0.4 of its atom's shortest bond.", "A label such as Mn3 counts that element's sites, in the structure's order.", "The crystal's structure is within 0.1 Å of space group P-1."], "caution": "Some of these results are doubtful; see the notes after them.", "structure": {"cell": {"a": 3.74, "b": 8.79, "c": 8.891, "alpha": 105.42, "beta": 96.13, "gamma": 90.95}, "sites": [["Rb", "1a", 0, 0, 0], ["Mn", "1a", 0.0793, 0.4665, 0.3068], ["Mn", "1a", 0.2215, 0.8422, 0.419], ["Mn", "1a", 0.5039, 0.5016, 0.0001], ["Mn", "1a", 0.7611, 0.1634, 0.5801], ["Mn", "1a", 0.9327, 0.5333, 0.691], ["S", "1a", 0.1043, 0.6528, 0.1634], ["S", "1a", 0.1778, 0.3345, 0.5038], ["S", "1a", 0.3233, 0.0191, 0.6613], ["S", "1a", 0.49, 0.672, 0.8382], ["S", "1a", 0.5172, 0.328, 0.1589], ["S", "1a", 0.6592, 0.9838, 0.3381], ["S", "1a", 0.8145, 0.6649, 0.4921], ["S", "1a", 0.9026, 0.3483, 0.8366]], "relaxed_in": "r²SCAN", "starting_structure": "a calculated one from the Alexandria database"}, "values": {"magnetic_order": "ferrimagnetic", "kind_of_order_is_decided_in_this_method": true, "net_moment_μB_per_formula_unit": 4.0, "magnetisation_T": 0.17, "site_moments_μB": {"Mn3": -3.55, "Mn5": 3.59, "Mn1": 3.57, "Mn4": -3.56, "Mn2": 3.54, "S1": -0.05, "S7": -0.06, "S2": -0.05, "S6": 0.04, "S3": -0.03, "S5": 0.06, "S4": 0.07}, "list_of_orders": [{"order": "spins opposed in none of the Mn–Mn pairs at 3.12 Å, all at 3.38 Å, none at 4.50 Å, none at 4.75 Å and 2/3 at 5.85 Å", "energy_meV_per_magnetic_atom": -3.7}, {"order": "spins opposed in all of the Mn–Mn pairs at 3.12 Å, half at 3.38 Å, half at 4.50 Å, none at 4.75 Å and 1/3 at 5.85 Å", "energy_meV_per_magnetic_atom": -0.3}, {"order": "parallel spins", "energy_meV_per_magnetic_atom": 0}, {"order": "spins opposed in none of the Mn–Mn pairs at 3.12 Å, all at 3.38 Å, half at 4.50 Å, none at 4.75 Å and 2/3 at 5.85 Å", "energy_meV_per_magnetic_atom": 1.0}, {"order": "the ground state's order (spins opposed in half of the Mn–Mn pairs at 3.12 Å, all at 3.38 Å, half at 4.50 Å, half at 4.75 Å and 1/3 at 5.85 Å)", "energy_meV_per_magnetic_atom": 20}]}, "ground_state": {"method": "r²SCAN", "program": "dft", "energy_above_hull_meV_per_atom": 14}, "notes_on_the_results": {"notes": ["By their coarse meshes of k-points, the list's energies can be several meV off.", "The crystal's relaxation began in space group C2/m with 14 atoms in the primitive cell, and didn't keep that symmetry.", "Spins are opposed in all of the Mn4–Mn5 pairs at 3.17 Å and in none of the Mn1–Mn2 pairs at 3.20 Å.", "This is the lowest state found from 38 collinear starts. The list's distances and energies, per Mn, are from rougher runs with fewer k-points, on the structure to which parallel spins first relaxed. With the two compared states relaxed and with the full k-points, this state lies 40 meV per Mn below parallel spins. The order that is lowest in the list was relaxed too, and ended clearly higher. The list leaves out further states, from +7.4 up.", "This order ends lower than in the list, after a relaxation that strains the crystal by up to 7.0% and shifts atoms by up to 0.32 Å.", "Parallel spins gain 11.7 meV per Mn by a distortion that changes the crystal's symmetry, to which an opposed order led, and the comparison allows for that.", "Without a U, the gap in r²SCAN of a compound with moments on an open d shell can be several times too narrow."]}}